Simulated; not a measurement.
{"formula": "Cu5Zn4", "space_group": "I4/mmm", "property": "optical response and colour of a metal", "method": {"name": "r²SCAN", "program": "dft", "known_error": "In our tests on 21 metals, its reflectance near 633 nm missed the measured one by 4 percentage points in the median, but by 19 to 28 in copper, TiN and AuAl₂, and in an earlier test by 38 in VN."}, "notes": ["The spectrum is that of independent particles, without local fields or spin–orbit coupling. The free electrons' damping isn't calculated, but taken as 0.1 eV. The transitions between bands are smeared by 0.1 eV, and their lifetimes, which would smooth peaks and dips, are left out.", "A reflectance is a flat surface's at normal incidence, and the colour is that of its mirror reflection in daylight. They and ε are means over polarisations. The film is free-standing and has that mean ε, and the sunlight is AM1.5G. The sphere is far smaller than the wavelength, and a value for a range is a mean over photon energy. The dip is the lowest clear local minimum from 390 to 750 nm, and its place is only rough.", "r²SCAN puts the filled d bands of Cu too high, so any transitions from them begin too low, in a true metal by some tenths of an eV.", "The lowest plasmon is taken as the first energy at which ε₁ rises through zero with an ε₂ under 2, or under 5 if that zero is sharp. The strongest peak of energy loss can lie far higher. Over 8 eV ε₁ often grazes zero, so the plasmon can be many eV wide, and another zero could have counted. Its energy hasn't been tested against measurement."], "values": {"unscreened_plasma_energy_of_free_electrons_eV": 9.48, "least_unscreened_plasma_energy_over_polarisations_eV": 9.36, "polarisation_of_plasmon_and_onset": "none, as they are those of the mean ε", "lowest_plasmon_eV": 12.22, "interband_onset_eV": null, "reflectance_percent": {"450 nm": 53, "550 nm": 54, "633 nm": 93, "650 nm": 94}, "permittivity_at_633_nm": {"ε1": -14, "ε2": 2.0}, "dip_in_reflectance": {"wavelength_nm": 520, "reflectance_percent": 51}, "interband_ε2": {"0.5 eV": 25, "0.75 eV": 6.2, "1 eV": 2.7, "1.25 eV": 1.5, "1.5 eV": 0.88, "2 eV": 1.0, "3 eV": 11, "5 eV": 5.4}, "plasmonic_quality_−ε1/ε2_at_633_nm": 6.8, "colour_CIELAB": {"L*": 84, "a*": 20, "b*": 10, "C*": 22}, "sunlight_absorbed_by_an_opaque_piece_percent": 17, "daylight_through_a_10_nm_film_percent": 50, "width_of_hyperbolic_range_eV": 0.0, "absorption_of_a_small_sphere_in_water_um2_per_um3": {"400 to 700 nm": 23, "700 to 1350 nm": 0.48}, "mean_interband_ε2_from_800_to_2500_nm": 4.9}, "structure": {"cell": {"a": 7.834, "c": 3.619}, "sites": [["Cu", "2a", 0, 0, 0], ["Cu", "8i", 0.3355, 0, 0], ["Zn", "8h", 0.3334, 0.3334, 0]], "relaxed_in": "r²SCAN", "starting_structure": "a calculated one from the Alexandria database"}, "ground_state": {"method": "r²SCAN", "program": "dft", "energy_above_hull_meV_per_atom": 19, "magnetic_order": "none"}, "notes_on_the_results": {"notes": ["The free electrons' plasma energy is 9.48 eV (9.4 across c and 9.7 along c). With the transitions between bands, the lowest plasmon lies at 12.22 eV, where the mean ε₁ rises through zero and ε₂, with the free electrons' part, is 1.4.", "Up to 8 eV, the mean ε₂ of the transitions between bands has a local peak of 12 at 2.9 eV. It is already over 1 at 0.3 eV, the lowest energy that is looked at, so no onset is given. But it falls under 1 higher up. Counting only energies below 5 eV, it stays there longest from 1.44 eV, and that stretch ends at 2.00 eV. A clear window, in which it stays under 1 just above the plasmon, is looked for only where the plasmon lies under 5 eV.", "Between 0.5 and 5 eV, a small sphere of it in water absorbs with its most prominent peak at 2.18 eV, where its cross-section for each volume is 40 μm² per μm³ and ε is −5.6 + 5.0i. By 5 eV that cross-section has risen further, to 98. The sphere's plasmon needs ε₁ near −3.5 and a small ε₂."]}, "run_times": {"this_property": ["r²SCAN single point with independent-particle optics (9 atoms, 648 k-points, 110 bands, k·p interpolation between the k-points): 1.7 min on 4 vCPUs (Intel Xeon)."]}}